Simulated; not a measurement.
{"formula": "GaIrO4", "space_group": "I4_1md", "property": "phonon-limited electrical resistivity", "method": {"name": "An attempt at harmonic phonons and their coupling to the electrons by linear response in r²SCAN, without spin–orbit coupling, and then at the Boltzmann equation, whose result our own script scales to the converged plasma energy", "program": "dft", "known_error": "In our tests it gave 0.35 to 1.6 times the measured resistivities of 37 compounds, and typically 0.85 times."}, "notes": ["By Drude's formula, the resistivity is scaled from the plasma energy on the Fermi surface's mesh to the converged one. The mean free path isn't scaled, and its change with the mesh isn't given. With an eighth of the points on the mesh for the Fermi surface, the resistivity comes out within 1%, and the wire's differs by under 1%. The full mesh's density of states is within 3% of the converged one. The phonons' own mesh wasn't refined. At q = (0.5, 0, 0.5) in the reciprocal axes of the cell that is given, where a distortion would double the primitive cell, the phonons are merely interpolated, so an instability there could be missed.", "Spin–orbit coupling is left out, which may matter with Ir.", "The remaining notes are on the crystal's structure and ground state.", "Without a U, r²SCAN can turn an insulating oxide or halide with moments into a metal.", "The magnetic orders were compared without spin–orbit coupling, which is strong on Ir, and can change which is lowest.", "r²SCAN can give a metal moments that are too large, or that the real one lacks, and can choose the wrong order."], "caution": "Some of these results are doubtful; see the notes after them.", "values": {"resistivity_300K_microohm_cm": null}, "structure": {"cell": {"a": 6.349, "c": 6.137}, "sites": [["Ga", "4a", 0, 0, 0], ["Ir", "4a", 0, 0, 0.4872], ["O", "8b", 0, 0.1948, 0.2429], ["O", "8b", 0, 0.1953, 0.7396]], "relaxed_in": "r²SCAN", "starting_structure": "a calculated one, made by putting other elements into a structure from the Materials Project or the Crystallography Open Database and relaxing it with the learned potential PET-OMat"}, "ground_state": {"method": "r²SCAN", "program": "dft", "energy_above_hull_meV_per_atom": 0, "magnetic_order": "antiferromagnetic"}, "notes_on_the_results": {"notes": ["No value is given. The ground state has moments, which a run in PBEsol didn't keep, and this calculation is of the crystal without them.", "The run's numbers follow all the same. They may be far off.", "The DFT code relaxed the crystal again in r²SCAN, where its volume is 0.4% smaller. Linear response gave its harmonic phonons and their coupling to the electrons, on a mesh that stands for a supercell 12 Å wide. The electrons' smearing of 0.4 eV, with which the phonons were calculated, can hide a weak charge-density wave. For the sums over the Fermi surface, the phonons and their coupling were interpolated onto a much denser mesh.", "By the Boltzmann equation, phonons give a perfect crystal 40.2 μΩ cm at 300 K, as the inverse of its mean conductivity. It is 32.6 in the plane of a and b, and 75.5 along c.", "Carriers, in r²SCAN: a plasma energy of 1.73 eV, 0.28 states per eV per atom at the Fermi level, and a root mean square speed of 0.21 × 10⁶ m/s. The plasma energy is a root mean square over directions. It is 1.94 in the plane of a and b, and 1.21 along c.", "Scattering: λ = 0.13, and λ_tr = 0.14 with each collision counted by how much it turns the current. Half of λ_tr comes from phonons under 44.9 meV. The lifetime, by Drude's formula, is 40.4 fs.", "In μΩ cm, the resistivity is 1207 λ_tr over the square of the plasma energy in eV, times 0.75 for how fully 300 K excites the phonons, and times 0.95 for the rest: the current favours the states that scatter least, and the bands change within kT of the Fermi level. With only the temperature and the phonons' excitation changed, as in Ziman's formula, it rises by 0.497% per K at 300 K, and falls to 2.74 μΩ cm at 77 K, where that formula errs high. Half of the resistivity at 77 K comes from phonons under 18.0 meV.", "The mean free path, weighted by the current, is 9.84 nm. A square wire 8 nm wide along a, the best of three directions at right angles, would have 72.2 μΩ cm, if its walls scatter every electron diffusely. Wires in other directions may differ: in our two tests on cubic metals, they gave up to 7% more in NiAl, and about twice as much in ReO₃.", "The remaining notes are on the crystal's structure and ground state.", "Spin–orbit coupling takes the ground state's density of states at the Fermi level from 0.13 to 0.24 per eV per atom.", "By the formula's charges, its Ir has four 5d electrons, and in an octahedron spin–orbit coupling usually leaves such an ion with no moment (J = 0). So the real crystal may well have no moments on Ir, and no order of them. In our tests K₂OsBr₆ and Ba₂YIrO₆ kept their moments even with the coupling, though both are really non-magnetic (Warzanowski et al., doi:10.1103/PhysRevB.108.125120, 2023; and Hammerath et al., arXiv:1707.06027, 2017).", "Spin–orbit coupling takes the ground state's largest spin moment from 0.53 to 0.33 μB."]}, "run_times": {"this_property": ["r²SCAN single point, 2 runs (12 atoms): 11 s (72 k-points) and 35 s (9×9×9 k-mesh) on 4 vCPUs (Intel Xeon).", "r²SCAN relaxation (12 atoms, 7×7×7 k-mesh, 6 steps): 10 s on 16 vCPUs (Intel Xeon).", "r²SCAN DFPT electron–phonon coupling with its ground state, Boltzmann resistivity and Eliashberg equations (12 atoms, 432 k-points, 16-point q-mesh, 8,192-point fine k- and q-mesh): 2.7 h on 60 vCPUs (Intel Xeon).", "Together these used 164 vCPU-hours."]}}